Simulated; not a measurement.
{"formula": "SrCaPd", "space_group": "P2_1/m", "property": "plasma frequency and Fermi velocity", "method": {"name": "r²SCAN+rVV10", "program": "The DFT code and BoltzTraP2 26.3.1", "known_error": "In our tests on 28 metals, its plasma frequencies missed the measured ones by 13% in the median and were mostly too high, most of all in the magnets Fe and FeSn, at 1.7 and 2.6 times the measured."}, "notes": ["BoltzTraP2 interpolated the bands from 2038 irreducible k-points. The sums over the Fermi surface are at 300 K, without spin–orbit coupling. The plasma frequency is Drude's, unscreened. All electrons are taken to have one mean free path λ, which isn't calculated. Correlations that make electrons heavier are left out.", "These are the figures of the magnetic order that is given, and can change much with that order."], "caution": "The crystal's structure or ground state is in some doubt; see the notes after the results.", "values": {"plasma_frequency_eV": 2.79, "rms_fermi_velocity_1e5_m_per_s": 4.43, "resistivity_times_mean_free_path_1e-16_ohm_m2": 30.6, "lowest_plasma_frequency_eV": 2.54, "highest_plasma_frequency_eV": 3.06, "resistivity_times_mean_free_path_along_best_axis_1e-16_ohm_m2": 26.6, "resistivity_times_mean_free_path_along_worst_axis_1e-16_ohm_m2": 35.4}, "structure": {"cell": {"a": 5.862, "b": 4.39, "c": 8.004, "beta": 100.05}, "sites": [["Sr", "2e", 0.2103, 0.25, 0.3231], ["Ca", "2e", 0.3231, 0.25, 0.8562], ["Pd", "2e", 0.8493, 0.25, 0.9576]], "relaxed_in": "r²SCAN+rVV10", "starting_structure": "a calculated one from the Alexandria database"}, "ground_state": {"method": "r²SCAN+rVV10", "program": "dft", "energy_above_hull_meV_per_atom": 22, "magnetic_order": "ferromagnetic", "kind_of_order_is_decided_in_this_method": false}, "notes_on_the_results": {"notes": ["The plasma frequency is 3.06 eV at 3° from [10−1], 2.74 at 15° from [101] and 2.54 along b, with a root mean square of 2.79.", "The resistivity times λ is 26.6 × 10⁻¹⁶ Ω m² at 16° from [10−1], 31.2 at 2° from [101] and 35.4 along b, with a harmonic mean of 30.6.", "The mean plasma frequency is 1.94 eV for the majority spin and 2.00 eV for the minority spin, which add in squares. In these sums the two spins have 0.26 and 0.25 states per eV and atom, with root-mean-square velocities of 4.32 and 4.55 × 10⁵ m/s. With one relaxation time, the current's spin polarisation is 3%, in favour of the minority spin.", "The remaining notes are on the crystal's structure and ground state.", "The magnetic order is undecided, since no order with opposed spins was tried. DFT often gives a metal weak moments that the real one lacks, so this one's may not be real."]}, "run_times": {"this_property": ["r²SCAN+rVV10 single point with band energies, 8 runs (6 atoms, 480 k-points, spin-polarised): from 31 s (bands at 320 k-points) to 1.8 min (bands at 763 k-points) on 16 vCPUs, summing to 7.5 min.", "BoltzTraP2, band interpolation and Boltzmann transport, 4 runs (6 atoms, 8 bands): from 6 s (105 irreducible k-points) to 22 s (2,038 irreducible k-points) on 4 vCPUs (AMD EPYC), summing to 42 s.", "Together these used 2.0 vCPU-hours."]}}